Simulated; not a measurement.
{"formula": "ScGe", "space_group": "I4_1/amd", "property": "plasma frequency and Fermi velocity", "method": {"name": "r²SCAN", "program": "The DFT code and BoltzTraP2 26.3.1", "known_error": "In our tests on 28 metals, its plasma frequencies missed the measured ones by 13% in the median and were mostly too high, most of all in the magnets Fe and FeSn, at 1.7 and 2.6 times the measured."}, "notes": ["BoltzTraP2 interpolated the bands from 335 irreducible k-points. The sums over the Fermi surface are at 300 K, without spin–orbit coupling. The plasma frequency is Drude's, unscreened. All electrons are taken to have one mean free path λ, which isn't calculated. Correlations that make electrons heavier are left out."], "structure": {"origin_choice": 2, "cell": {"a": 3.887, "c": 20.197}, "sites": [["Sc", "8e", 0, 0.25, 0.0685], ["Ge", "8e", 0, 0.25, 0.2053]], "relaxed_in": "r²SCAN", "starting_structure": "a calculated one from the Alexandria database"}, "values": {"plasma_frequency_eV": 2.95, "rms_fermi_velocity_1e5_m_per_s": 2.87, "resistivity_times_mean_free_path_1e-16_ohm_m2": 18.0, "lowest_plasma_frequency_eV": 2.15, "highest_plasma_frequency_eV": 3.28, "resistivity_times_mean_free_path_along_best_axis_1e-16_ohm_m2": 14.6, "resistivity_times_mean_free_path_along_worst_axis_1e-16_ohm_m2": 33.5}, "ground_state": {"method": "r²SCAN", "program": "dft", "energy_above_hull_meV_per_atom": 24, "magnetic_order": "none"}, "notes_on_the_results": {"notes": ["The plasma frequency is 3.28 eV in the ab plane and 2.15 along c, with a root mean square of 2.95. On their own k-mesh, these sums have 0.77 states per eV and atom at the Fermi level.", "The resistivity times λ is 14.6 × 10⁻¹⁶ Ω m² in the ab plane and 33.5 along c, with a harmonic mean of 18.0.", "The remaining notes are on the crystal's structure and ground state.", "The crystal lies 24 meV per atom above another structure of this formula, one from the Materials Project in space group Cmcm."]}, "run_times": {"this_property": ["r²SCAN single point with band energies, 2 runs (8 atoms, 288 k-points): 12 s (bands at 65 k-points) and 20 s (bands at 157 k-points) on 4 vCPUs (AMD EPYC).", "r²SCAN single point with band energies, 3 runs (8 atoms, 288 k-points): from 10 s (bands at 320 k-points) to 15 s (bands at 335 k-points) on 16 vCPUs (AMD EPYC), summing to 40 s.", "BoltzTraP2, band interpolation and Boltzmann transport, 3 runs (8 atoms, 5 bands): from 4 s (157 irreducible k-points) to 5 s (65 irreducible k-points) on 4 vCPUs (AMD EPYC), summing to 13 s.", "Together these used 14 vCPU-minutes."]}}